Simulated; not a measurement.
{"formula": "ZrNBr", "space_group": "R-3m", "property": "point defect", "of": {"defect": "interstitial H"}, "method": {"name": "DD-RSH-CAM supercell at one k-point, with the atoms held where r²SCAN+rVV10 left them after a search in PBEsol, and corrected for its size", "program": "VASP 6.6.1, with our DFT code for the band gap and the permittivities, and pydefect 0.10.1 for the correction", "known_error": "Hydrogen's levels were 0.13 eV from measured ones on average in eight semiconductors."}, "notes": ["Charges from +1 to −1 were calculated, in a supercell of 48 atoms whose images lie 9.6 Å apart. There, at one mean-value k-point, away from Γ, VASP relaxed eleven defect structures with PBEsol, and then, with r²SCAN+rVV10, the best at each charge that the defect held. A relaxation stops, often at its first step in the second functional, once it is predicted to gain under 4 meV more in the first or 8 meV in the second, and that gain is counted. One that runs out of steps may have up to 50 meV left. The size correction (after Kumagai and Oba) uses a static permittivity of 5.9 to 14.4 by axis.", "Only its likeliest places were calculated, so a lower one may have been missed. Only the nearest neighbours are listed, so longer bonds may be left out.", "The remaining notes are on the crystal's structure and ground state.", "The gap in r²SCAN+rVV10 is typically 20 to 30% too narrow, by our tests."], "structure": {"cell": {"a": 3.641, "c": 29.342}, "sites": [["Zr", "6c", 0, 0, 0.1224], ["N", "6c", 0, 0, 0.1961], ["Br", "6c", 0, 0, 0.3884]], "relaxed_in": "r²SCAN+rVV10", "starting_structure": "a calculated one from the Materials Project"}, "values": {"host_band_gap_eV": 2.9, "stable_charges": [1, -1], "transition_levels": [{"charges": "+1/-1", "above_valence_band_eV": 2.23, "below_conduction_band_eV": 0.67}]}, "ground_state": {"method": "r²SCAN+rVV10", "program": "our DFT code", "energy_above_hull_meV_per_atom": 0, "magnetic_order": "none"}, "notes_on_the_results": {"notes": ["VASP then ran DD-RSH-CAM on two of the defect's structures and on the perfect cell, with the atoms held. Those are the states that were stable in r²SCAN or might become so, and the hybrid hasn't tested any other charge. The valence-band top is the perfect cell's highest level, moved by r²SCAN's step from its k-point to the true top, and the gap of 2.9 eV is DD-RSH-CAM's by our DFT code. DD-RSH-CAM's share of exact exchange falls from 100% at short range to 18% at long range, which is the inverse of the crystal's electronic permittivity, and is half way between at 0.4 Å. Where a band edge is made of d levels whose shell isn't full, DD-RSH-CAM's gap can be far too wide: by 1 to 3 eV in the monoxides from MnO to NiO (Liu et al., 2020, J. Phys.: Condens. Matter 32, 015502). In our tests it is 0.7 eV too wide in TiO₂, whose shell is empty, and in LiCoO₂, whose cobalt has no moment, it is 6.5 eV where HSE06 gives 4.2.", "As the Fermi level rises through the gap, the defect's charge goes from +1 to −1. (+1/−1) lies 2.23 eV above the valence-band top and 0.67 eV below the conduction-band bottom. It takes more than one electron at once (negative U), and there the charge 0 lies 0.58 eV higher by a hydrogen-like estimate.", "Counting from the valence-band top, the study from r²SCAN+rVV10's energies, in HSE06's gap of 2.4 eV, has (+1/−1) at 1.77 eV. That puts (+1/−1) 0.60 eV below HSE06's conduction-band bottom.", "At a charge of +1, it has 1 N at 1.04 Å. At a charge of −1, it has 3 Zr at 2.08 Å and 3 N at 2.25 Å."]}, "run_times": {"this_property": ["Our DFT code, r²SCAN DFPT permittivity and Born charges with their ground state (6 atoms, 169 k-points, further k-points of its own for the field's response): 21 s on 4 vCPUs (AMD EPYC).", "Our DFT code, RPA@r²SCAN dielectric matrix at one q-point with its ground state (6 atoms, 16 k-points, 1,008 empty bands, 150 eV screening cutoff): 12 s on 16 vCPUs (AMD EPYC).", "Our DFT code, DD-RSH-CAM single point (6 atoms, 100 k-points): 24 s on 16 vCPUs (AMD EPYC).", "Our DFT code, DD-RSH-CAM's screened stand-in single point with band energies (6 atoms, 100 k-points, bands at 1 k-point): 21 s on 16 vCPUs (AMD EPYC).", "Our DFT code, r²SCAN single point, 2 runs (6 atoms): 6 s (100 k-points) and 9 s (432 k-points) on 4 vCPUs (AMD EPYC).", "Our DFT code, r²SCAN single point with band energies, 2 runs (6 atoms, 100 k-points): 7 s (bands at 33 k-points) and 8 s (bands at 81 k-points) on 4 vCPUs (AMD EPYC).", "Our DFT code, HSE06 single point with band energies (6 atoms, 100 k-points, bands at 1 k-point): 21 s on 16 vCPUs (AMD EPYC).", "Our DFT code, r²SCAN single point with band energies (6 atoms, 169 k-points, bands at 4 k-points): 6 s on 4 vCPUs (AMD EPYC).", "Our DFT code, r²SCAN DFPT Γ-point phonons, permittivity and Born charges with their ground state (6 atoms, 169 k-points, further k-points of its own for the field's response): 14 s on 16 vCPUs (AMD EPYC).", "pydefect, finite-size charge corrections, 13 runs: 2 to 3 s each on 4 vCPUs (AMD EPYC), summing to 27 s.", "Its runs, timed or not, include those on the perfect crystal, and the semilocal search for the defect's structures."]}}